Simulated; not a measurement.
{"formula": "NiMnO2(OH)", "space_group": "Cmc2_1", "property": "a calculation that gave no result", "of": {"calculation": "magnetocrystalline anisotropy", "settings": {"functional": "r2SCAN", "self-consistent": false}}, "method": {"name": "magnetocrystalline anisotropy, for the crystal as relaxed in r²SCAN+U (U = 2.4 eV on Ni and 1.7 eV on Mn)", "program": "dft"}, "notes": ["The remaining notes are on the crystal's structure and ground state.", "In our tests on oxides, the gap in r²SCAN with a U missed measured ones by 0.5 eV on average, and was about as often too wide as too narrow.", "r²SCAN+U can choose the wrong magnetic order, or give one to a crystal that really has none."], "caution": "The crystal's structure or ground state is in some doubt; see the notes after the results.", "structure": {"cell": {"a": 2.866, "b": 14.623, "c": 5.281}, "sites": [["Ni", "4a", 0, 0.0015, 0], ["Mn", "4a", 0, 0.3058, 0.2631], ["O", "4a", 0, 0.1059, 0.7443], ["O", "4a", 0, 0.2735, 0.8611], ["O", "4a", 0, 0.4481, 0.7519], ["H", "4a", 0, 0.38, 0.7771]], "relaxed_in": "r²SCAN+U (U = 2.4 eV on Ni and 1.7 eV on Mn)", "starting_structure": "a calculated one from the Materials Cloud three-dimensional crystals database, as copied in the data set Massive Atomic Diversity"}, "ground_state": {"method": "r²SCAN+U", "program": "dft", "energy_above_hull_meV_per_atom": 0, "magnetic_order": "antiferromagnetic"}, "notes_on_the_results": {"notes": ["The anisotropy is not settled, since the spins' response to spin–orbit coupling comes out unstable. An unstable response may be the method's fault, or the calculated collinear order may be no minimum.", "The remaining notes are on the crystal's structure and ground state.", "In its magnetic order, a distortion shifts atoms by up to 0.01 Å, which is averaged out in the structure that is given."]}, "run_times": {"this_calculation": ["r²SCAN single point with force-theorem magnetic anisotropy, stopped by an error, 3 runs (24 atoms, 48 k-points, spin-polarised): 61 s to 2.6 min each on 16 vCPUs (AMD EPYC), summing to 4.8 min."]}}